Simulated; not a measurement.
{"formula": "Yb2Cu2In", "space_group": "P4/mbm", "property": "relaxed structure and formation energy", "method": {"name": "r²SCAN", "program": "our DFT code", "known_error": "On alloys and other crystals with few anions or none in our tests, it missed measured formation enthalpies by 0.05 eV per atom and volumes by 1.5% on average."}, "notes": ["The values with spin–orbit coupling rest on a further run, with no atom moved. All the others leave it out. In our tests on six compounds, our DFT code and VASP differed by 0.01 eV per atom on average in the coupling's effect on the formation energy.", "The hull is built from a list of measured and predicted phases of these elements, in the same method. Most of those were relaxed by a learned potential and then loosely by DFT, which in a few left the potential's cell as it was.", "In our tests the cohesive energies of 22 transition metals missed by 0.4 eV per atom on average, and a compound carries its elements' errors in proportion.", "The states at the Fermi level are averaged over about 0.1 eV.", "The formation energy is relative to fcc Yb, fcc Cu and tetragonal In.", "A real form can lie above another if it is made at high pressure or temperature. DFT can also misrank two forms, as r²SCAN puts rutile above anatase, and hcp Co above bcc.", "r²SCAN binds trivalent Yb too weakly, by about 0.6 eV for each Yb atom beyond its usual error, and divalent YbCl₂ by 0.4, in our tests against measurement. It also puts Yb's filled 4f levels too high, which narrows the gap of a compound of divalent Yb or closes it."], "caution": "Some of these results are doubtful; see the notes after them.", "structure": {"cell": {"a": 7.412, "c": 3.814}, "sites": [["Yb", "4g", 0.1795, 0.6795, 0], ["Cu", "4h", 0.384, 0.884, 0.5], ["In", "2b", 0, 0, 0.5]], "relaxed_in": "r²SCAN", "before_relaxation": {"source": "a calculated one from the Materials Project", "space_group": "P4/mbm", "cell": {"a": 7.515, "c": 3.738}, "sites": [["Yb", "4g", 0.1769, 0.6769, 0], ["Cu", "4h", 0.383, 0.883, 0.5], ["In", "2b", 0, 0, 0.5]]}}, "values": {"formation_energy_eV_per_atom": -0.362, "energy_above_hull_meV_per_atom": 19, "cohesive_energy_eV_per_atom": 3.21, "band_gap_eV": 0.0, "states_at_fermi_level_per_eV_per_atom": 0.89, "unenhanced_sommerfeld_coefficient_mJ_per_K2_per_mol_of_atoms": 2.09, "density_g_per_cm3": 9.32, "volume_Å3_per_atom": 20.95, "magnetic_order": "none", "formation_energy_with_spin_orbit_eV_per_atom": -0.383, "band_gap_with_spin_orbit_eV": 0.0, "states_at_fermi_level_with_spin_orbit_per_eV_per_atom": 1.86, "dimensions_of_bonding": 3, "is_polar": false, "nearest_neighbours_Å": {"Cu–Cu": 2.43, "Yb–Cu": 2.87, "Cu–In": 2.97}, "neighbours": {"Yb": "6 Cu (2 at 2.87 and 4 at 2.94 Å) and 4 In at 3.32 Å", "Cu": "1 Cu at 2.43 Å, 6 Yb (2 at 2.87 and 4 at 2.94 Å) and 2 In at 2.97 Å", "In": "4 Cu at 2.97 Å and 8 Yb at 3.32 Å"}, "shortest_distances_of_other_pairs_Å": {"Yb–Yb": 3.76, "In–In": 3.81}, "lowest_mixture_of_other_formulas": [{"formula": "YbCu2", "space_group": "Imma", "share_of_atoms": 0.6, "formation_energy_eV_per_atom": -0.219, "structure_is_from": "the Materials Project"}, {"formula": "YbIn", "space_group": "Pm-3m", "share_of_atoms": 0.4, "formation_energy_eV_per_atom": -0.619, "structure_is_from": "the Materials Project"}], "energy_above_that_mixture_meV_per_atom": 17}, "notes_on_the_results": {"notes": ["One compound that might be among its lowest competing phases, Yb₂₈In₁₁ (structure by analogy, space group Imm2, with 39 atoms in its primitive cell), went uncalculated, so the energy above the hull may be too low.", "DFT reaches this structure both by itself and after a learned potential has taken the relaxation's first steps. No distortion of lower symmetry was looked for, except any that an order of spins or orbitals brings, so the crystal may be unstable against one.", "The crystal lies 19 meV per atom above another structure of this formula, one built by analogy in space group Cmmm. That structure has a formation energy of −0.381 eV per atom and 21.3 Å³ per atom, and is listed with 5 atoms in its primitive cell. On its own mesh of k-points, that structure's gap is zero in r²SCAN.", "The relaxed crystal is itself among the listed phases, one from the Materials Project, and the Materials Project or the COD lists a sample in its space group.", "No lower state came from starting with parallel or opposed spins.", "Spin–orbit coupling's change in the states at the Fermi level is so large that it may come from a sharp peak in the density of states, and is then unreliable."]}, "run_times": {"relaxation_and_ground_state": ["Our DFT code, r²SCAN single point, 10 runs (10 atoms): from 20 s (160 k-points, light settings) to 4.6 min (160 k-points, spin-polarised, light settings) on 4 vCPUs (AMD EPYC), summing to 16 min.", "Our DFT code, r²SCAN single point, 3 runs (20 atoms, 96 k-points, spin-polarised, light settings): 47 to 76 s each on 16 vCPUs (AMD EPYC), summing to 2.9 min.", "Our DFT code, r²SCAN relaxation, 3 runs (10 atoms): from 61 s (72 k-points, 4 steps) to 3.3 min (160 k-points, 7 steps) on 4 vCPUs (AMD EPYC), summing to 5.6 min.", "Our DFT code, r²SCAN relaxation (10 atoms, 448 k-points, 6 steps): 84 s on 16 vCPUs (AMD EPYC).", "Our DFT code, r²SCAN single point with band energies (10 atoms, 216 k-points, bands at 128 k-points): 21 s on 16 vCPUs (AMD EPYC).", "Our DFT code, r²SCAN single point with density of states (10 atoms, 108 k-points, 864-point k-mesh for the density of states): 45 s on 4 vCPUs (AMD EPYC).", "Our DFT code, r²SCAN+SOC single point with density of states (10 atoms, 108 k-points, 864-point k-mesh for the density of states): 3.2 min on 16 vCPUs (AMD EPYC).", "Together these used 3.5 vCPU-hours."]}}